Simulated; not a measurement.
{"property": "capture of carriers at a defect's level", "host": "monoclinic HfO₂", "formula": "HfO2", "space_group": "P2_1/c", "defect": "Al on a site of Hf next to Ta on a site of Hf", "symbol": "Al_Hf–Ta_Hf", "level": "(-1/-2)", "method": "Every value is calculated by DFT, and not measured, in our plane-wave PAW DFT code. Each is under its method's name: the screened hybrid HSE06; DD-r²SCAN, which is r²SCAN with a share of 1/ε∞ = 0.22 of unscreened exact exchange; the middle-range hybrid HISS; or plain r²SCAN, whose gap is too narrow. The cell has 144 sites, on r²SCAN's lattice, with one mean-value k-point and smooth cutoffs centred on 510 eV (HSE06 and HISS) and 540 eV (DD-r²SCAN and r²SCAN). Each charge's start came from a search of many sites, shapes and spins in r²SCAN and HSE06, on an earlier build. HSE06 relaxed those starts. To find two states that a downhill path joins, one charge's structure is then given the other charge and relaxed. Each method relaxed both states at those spins, and followed each along the line through the minima, with closed shells kept unpolarised. Lower electronic states were searched for at both minima's structures, and not at the other points. The points take a looser SCF tolerance than the default, which moved a test's energy by under 0.2 meV. Where the carrier leaves its orbital on the defect, the difference of the two curves is extended as a straight line. Levels have Kumagai and Oba's correction (Phys. Rev. B 89, 195205), and count from that method's own band edges. The ions beyond the cell are added, as a second vibration that a point charge displaces, to the relaxation energies, Huang–Rhys factors, light, barriers and cross-sections. Cross-sections follow Alkauskas, Yan and Van de Walle (Phys. Rev. B 90, 075202), on each method's anharmonic curves. All take HSE06's electron–phonon coupling with the bands within 26 meV of the edge, uncorrected for the cell's charge, and a point charge's Sommerfeld factor at HSE06's harmonic mean mass. That analysis is by our own code. There is no spin–orbit coupling, dispersion term, vibrational entropy or narrowing of the gap by vibrations.", "lab_check": {"result": "This kind missed most of the marks that were set before it was compared with measurements. Only its levels passed. The figures are HSE06's, mostly for Si, Ge and GaN, and no gate oxide or silicon nitride was checked.", "levels": "Passed in HSE06 and DD-r²SCAN, and missed in the other two. 55 of 57 were found, and missed by 0.13 eV on average (10% of the gap), and by up to 0.67. DD-r²SCAN's missed by 0.13, HISS's by 0.18 and r²SCAN's by 0.28. Differences within a host missed by 0.14 eV, which is 90% of their mean size, though those over 0.2 eV had the right sign in 93% of pairs. The only three in oxides (Ga₂O₃ and ZnO) were all about 0.4 eV too shallow (34 to 71% of their depth). HSE06's gaps of GaN and AlN are 8% too narrow, and the other hybrids' 5 to 16% too wide. Oxides' gaps may be further off.", "relaxation_energies": "Missed. 20 were too large by 0.17 eV on average (53% of the measured mean), as an offset and not a factor, and the other hybrids' were larger still. In GaN about 0.07 eV of that comes from how the measured ones are defined. Changes within a host were good to 28%, and those over 0.1 eV had the right sign in 96% of pairs. Ten phonon energies were 37% too low, largely as they leave out the ions beyond the cell.", "light": "Missed. All 16 energies were too low, by 0.45 eV on average (17%; DD-r²SCAN's missed by 12% and HISS's by 11%) and by up to 1.3 in ZnO, though changes over 0.2 eV within a host all had the right sign. Ten widths in GaN were within 11% on average, but their order was unreliable.", "cross_sections": "Missed badly. 30 of 44 got a value. The 16 that release under three times their relaxation energy were off by a median factor of 10, and by up to 10⁵. The other 14 were off by a median factor of about 6,000, and by up to 10¹⁰ or more, nearly all too low, as were all 7 at attractive centres.", "barriers": "Missed. The cross-sections' own had a value for only 11, which missed by 0.02 eV on average, or as much as their size. Of the 16 classical barriers on the curves, 8 were under 0.1 eV, and the rest were 0.12 to 2.3 eV. So a high barrier or a small cross-section here doesn't show that the real capture is slow."}, "known_error": "A random sample, of 69 levels of 25 defects, was repeated in HSE06 in a cell about twice as large, at one k-point. In gaps over 2 eV the levels moved by 0.3% of the gap on average, the relaxation energies by 1.5% of their mean and the barriers by 5% of theirs. In narrower gaps those were 1.3%, 7% and 27%, the last mostly in a few cases. Cross-sections typically moved under twofold, but at worst by over 10⁵ (in Ge). By the later, fuller set of those repeats, about one in nine distances between the minima, and one in seven Huang–Rhys factors, moved by 10% or more. Searching 26 crossings in all coordinates changed their barriers by about 20% of their mean, and lowered 5 by over 0.1 eV. In a small cell, VASP's HSE06 repeated 172 sums of the two relaxation energies to 0.3% of their mean in the wider gaps, and to 0.5% in the narrower. In one more it ended in another electronic state, and was 55% higher. A barrier that rests on an extended curve is rough. Searching 61 defects again, with three times the random moves, found a lower state at 7 of their 183 stable charges (4%).", "definitions": "Q is the mass-weighted distance along the straight line from the higher charge's minimum (x = 0) to the lower's (x = 1). A charge's relaxation energy is its energy at the other's structure above its own minimum. Its phonon energy is from the cell's curvature along Q about that minimum, and its Huang–Rhys factor counts the phonons in its relaxation. A barrier on the curves is the least classical energy at which the two states meet, with the carrier at its band's edge. Tunnelling or a crossing off the line can make a real activation energy far lower, and a repulsive centre's field adds to it. Marcus's is (released − λ)²/4λ, for the mean relaxation energy λ, where the two are within twofold. A capture is inverted if it releases more than the final charge's relaxation energy. Light's energies are vertical ones, between the level and that band's edge. They're given where they lie in the gap and both charges keep the carrier on the defect, and don't show that it glows. A width is at half height, for a Gaussian. It takes one vibration along the line for all those in the cell, and so is narrower than they would give wherever soft and stiff ones both take part. A cross-section is for direct capture by many phonons alone, into one final structure, and is the coefficient over √(3kT/m), with the density-of-states mass. It leaves out capture through excited or hydrogen-like states, other vibrations, Auger capture and light, so a real one can be far larger. The carrier is taken to be in its band, though many oxides trap holes by themselves. A host's atom between the sites, with an empty site beside it, has sometimes just swung aside by about 1 Å, with its bonds whole. A small v is a vacancy.", "notes_with_values_in_HSE06_unless_they_name_another_method": ["In this host HSE06 traps a hole with no defect, about 0.11 eV from its band's edge. So a defect binds one only by as much as its level is deeper than that.", "Some of these results are doubtful; see the notes after them."], "band_gap_eV": {"HSE06": 5.72, "DD-r²SCAN": 6.58, "HISS": 6.58, "r²SCAN": 4.59}, "level_above_valence_band_eV": {"HSE06": 5.52, "DD-r²SCAN": 5.94, "HISS": 6.21, "r²SCAN": 4.66}, "distance_between_the_minima_u½Å": {"HSE06": 1.77, "DD-r²SCAN": 1.66, "HISS": 1.6, "r²SCAN": 1.69}, "longest_move_of_an_atom_Å": {"HSE06": 0.15, "DD-r²SCAN": 0.14, "HISS": 0.14, "r²SCAN": 0.14}, "part_of_each_relaxation_energy_from_ions_beyond_the_cell_eV": 0.28, "states": [{"charge": -1, "net_spin_μB": 1, "structure_in_HSE06": "One Al lies on a 7-fold site of Hf, with 6 O at 1.85 to 2.10 Å. One Ta lies on a 7-fold site of Hf, with 7 O at 2.02 to 2.23 Å. Those two atoms are 3.76 Å apart.", "relaxation_energy_eV": {"HSE06": 0.84, "DD-r²SCAN": 0.9, "HISS": 0.93, "r²SCAN": 0.74}, "phonon_energy_meV": {"HSE06": 39, "DD-r²SCAN": 44, "HISS": 47, "r²SCAN": 36}, "Huang_Rhys_factor": {"HSE06": 18.0, "DD-r²SCAN": 18.0, "HISS": 17.0, "r²SCAN": 16.0}}, {"charge": -2, "net_spin_μB": 2, "structure_in_HSE06": "One Al lies on a 7-fold site of Hf, with 6 O at 1.85 to 2.12 Å. One Ta lies on a 7-fold site of Hf, with 7 O at 2.09 to 2.26 Å. Those two atoms are 3.74 Å apart.", "relaxation_is_a_rough_one_from_an_extended_curve_in": "HSE06 and r²SCAN", "relaxation_energy_eV": {"HSE06": 0.74, "DD-r²SCAN": 0.81, "HISS": 0.85, "r²SCAN": 0.63}, "phonon_energy_meV": {"HSE06": 36, "DD-r²SCAN": 41, "HISS": 44, "r²SCAN": 33}, "Huang_Rhys_factor": {"HSE06": 16.0, "DD-r²SCAN": 16.0, "HISS": 16.0, "r²SCAN": 14.0}}], "electron_capture": {"reaction": "Al_Hf–Ta_Hf(-1) + e⁻ → Al_Hf–Ta_Hf(-2)", "centre": "repulsive", "energy_released_eV": {"HSE06": 0.2, "DD-r²SCAN": 0.64, "HISS": 0.37, "r²SCAN": -0.08}, "barrier_on_the_curves_eV": {"DD-r²SCAN": 0.01, "HISS": 0.08}, "Marcus's_barrier_eV": {"HSE06": 0.11, "DD-r²SCAN": 0.01, "HISS": 0.08, "r²SCAN": 0.21}, "absorbed_light_that_frees_the_carrier_eV": {"HSE06": 1.04, "DD-r²SCAN": 1.53, "HISS": 1.3, "r²SCAN": 0.66}, "direct_multiphonon_cross_section_at_300_K_cm²": {"HSE06": 8.7e-19, "DD-r²SCAN": 3.1e-17, "HISS": 2.7e-18, "r²SCAN": 1e-20}, "its_range_among_the_hybrids_in_decades": 1.6, "in_HSE06": {"coupling_eV_per_u½Å": 0.025, "coupling_taken_at": "Al_Hf–Ta_Hf(-2)", "Sommerfeld_factor_at_300_K": 0.009, "coefficient_at_300_K_cm³_per_s": 8.1e-12, "cross_section_cm²": {"150 K": 6.7e-20, "450 K": 3.3e-18}, "its_activation_energy_near_300_K_eV": 0.09}}, "hole_capture": {"reaction": "Al_Hf–Ta_Hf(-2) + h⁺ → Al_Hf–Ta_Hf(-1)", "centre": "attractive", "energy_released_eV": {"HSE06": 5.52, "DD-r²SCAN": 5.94, "HISS": 6.21, "r²SCAN": 4.66}, "barrier_rests_on_an_extended_curve_in": "HSE06, DD-r²SCAN, HISS and r²SCAN", "barrier_on_the_curves_eV": {"HSE06": "over 2.5", "DD-r²SCAN": "over 2.5", "HISS": "over 2.5", "r²SCAN": "over 2.5"}, "Marcus's_barrier_eV": {"HSE06": "over 2.5", "DD-r²SCAN": "over 2.5", "HISS": "over 2.5", "r²SCAN": "over 2.5"}, "emitted_light_eV": {"HSE06": 4.68, "DD-r²SCAN": 5.05, "HISS": 5.27, "r²SCAN": 3.92}, "its_width_at_0_K_eV": {"HSE06": 0.5, "DD-r²SCAN": 0.53, "HISS": 0.55, "r²SCAN": 0.48}, "doubts_on_the_cross_section": "In HSE06 the capture releases over three times its relaxation energy, where one vibration gives far too little, and other routes usually take over. An attractive centre often captures much faster through its hydrogen-like states.", "direct_multiphonon_cross_section_at_300_K_cm²": {"HSE06": "under 1e-24", "DD-r²SCAN": "under 1e-24", "HISS": "under 1e-24", "r²SCAN": "under 1e-24"}, "in_HSE06": {"coupling_eV_per_u½Å": 0.024, "coupling_taken_at": "Al_Hf–Ta_Hf(-2)", "Sommerfeld_factor_at_300_K": 30.0}}, "agreement_between_methods": {"the_level_lies": {"in the gap's upper half": "HSE06, DD-r²SCAN and HISS", "outside the gap": "r²SCAN"}, "the_lower_barrier_on_the_curves_is": {"the electron's": "HSE06, DD-r²SCAN, HISS and r²SCAN"}, "the_electron's_capture_is": {"not inverted": "HSE06, DD-r²SCAN, HISS and r²SCAN"}, "the_hole's_capture_is": {"inverted": "HSE06, DD-r²SCAN, HISS and r²SCAN"}, "range_of_λ_among_the_hybrids_as_percent_of_its_mean": 12}, "atoms_in_HSE06": {"orbital_that_takes_the_carrier": "By Löwdin's projections at x = 0.5 and one k-point, which can make like atoms differ, it has 62% on Ta1 (mostly d) and 6% on Hf1 (mostly d), and 4% on the half of the atoms that is furthest from the defect.", "bonds_and_near_distances_that_change_most_Å_from_-1_to_-2": ["O4–Ta1 2.022 → 2.116", "O11–Hf2 2.265 → 2.172", "Hf1–O8 2.366 → 2.276", "Hf3–O4 2.087 → 2.009", "O11–Ta1 2.136 → 2.207", "O5–Ta1 2.023 → 2.092"], "columns": "atom | place at x = 0, in Å from the defect's middle | move to x = 1, in Å | moments at x = 0 and 1, in μB | Bader charges likewise", "nearest_atoms": ["Al1 | 0.95 0.14 1.62 | 0.01 -0.01 -0.01 | 0.00 0.01 | 2.59 2.59", "Ta1 | -0.95 -0.14 -1.62 | 0.06 -0.02 -0.02 | 0.67 1.24 | 2.69 2.30", "O1 | 2.49 -0.87 1.74 | 0.01 -0.01 0.01 | 0.00 0.00 | -1.46 -1.46", "O2 | 1.56 0.86 3.29 | 0.00 -0.01 0.00 | 0.00 0.00 | -1.44 -1.44", "O3 | 1.84 1.59 0.71 | 0.02 -0.01 0.01 | 0.00 0.00 | -1.47 -1.47", "O4 | -2.08 -1.65 -0.90 | -0.06 -0.04 0.02 | 0.02 0.06 | -1.35 -1.36", "O5 | -0.59 1.44 -0.41 | 0.04 0.02 0.05 | 0.03 0.05 | -1.35 -1.37", "O6 | -2.67 0.93 -1.93 | -0.03 -0.03 0.01 | 0.02 0.02 | -1.34 -1.35", "O7 | -0.66 1.28 2.31 | -0.01 0.00 0.02 | 0.00 0.00 | -1.48 -1.47", "O8 | 0.18 -1.05 0.08 | 0.06 -0.04 0.01 | 0.02 0.04 | -1.46 -1.48", "O9 | -0.21 -1.29 2.62 | -0.01 0.01 0.00 | 0.00 0.00 | -1.46 -1.46", "O10 | -1.70 -0.83 -3.48 | -0.01 -0.04 -0.01 | 0.01 0.02 | -1.35 -1.35", "O11 | 0.57 -1.29 -2.58 | 0.12 -0.02 -0.08 | 0.02 0.05 | -1.40 -1.42", "O12 | 0.10 1.32 -2.90 | 0.01 0.04 0.00 | 0.02 0.04 | -1.40 -1.40", "Hf1 | 1.24 -2.75 -1.18 | -0.04 0.04 0.00 | 0.01 0.07 | 2.76 2.73", "Hf2 | 1.68 0.24 -3.82 | -0.01 0.00 0.00 | 0.01 0.03 | 2.76 2.76", "Hf3 | -3.83 -2.77 -1.17 | 0.01 0.00 0.01 | 0.01 0.03 | 2.77 2.74"]}, "curves_in_HSE06": {"columns": "x | Q in u½Å | the cell's energy in eV above its own minimum, of Al_Hf–Ta_Hf(-1) | of Al_Hf–Ta_Hf(-2). Brackets mark a point that the curve leaves out, as one charge's electrons are changing their state there or before it, and a dash one that wasn't obtained.", "points": ["-2.24 | -3.95 | 2.469 | –", "-1.58 | -2.80 | 1.375 | –", "-1.03 | -1.82 | 0.597 | –", "-0.50 | -0.88 | 0.141 | (0.643)", "0.00 | 0.00 | 0.000 | (0.435)", "0.25 | 0.44 | 0.035 | 0.258", "0.50 | 0.88 | 0.140 | 0.119", "0.75 | 1.33 | 0.313 | 0.030", "1.00 | 1.77 | 0.554 | 0.000", "1.54 | 2.72 | 1.298 | 0.149", "2.08 | 3.68 | 2.339 | 0.608", "2.63 | 4.64 | (3.700) | 1.406", "3.20 | 5.65 | – | 2.605"]}, "repeats": {"HSE06_in_96_sites_at_one_k_point": {"level_above_valence_band_eV": 5.5, "distance_u½Å": 1.71, "relaxation_energies_eV": [0.83, 0.73], "barriers_eV": {"electron": 0.1, "hole": "over 2.5"}, "sum_of_that_cell's_own_two_relaxation_energies_at_those_structures_eV": {"HSE06 in our DFT code": 0.913, "HSE06 in VASP 6.6.1, at 600 eV": 0.909}}}, "host_crystal": {"primitive_cell_Å": ["5.1136 0.0000 -0.0068", "0.0000 5.1816 0.0000", "-0.8647 0.0000 5.2237"], "supercell_matrix": [[-1, 2, -1], [1, 2, 1], [2, -1, -1]], "nearest_image_Å": 12.4, "means_over_directions_in_r²SCAN": {"optical_permittivity": 4.55, "static_permittivity": 17.6, "mean_longitudinal_optical_phonon_meV": 83}, "masses_of_one_band_and_valley_in_HSE06": {"electron": {"density_of_states": 1.6, "harmonic_mean": 1.3}, "hole": {"density_of_states": 3.1, "harmonic_mean": 2.7}}}, "notes_on_the_results": {"notes_with_values_in_HSE06_unless_they_name_another_method": ["This Al_Hf–Ta_Hf(-2) lies 0.13 eV above the lowest that was found at that charge, and so is metastable. The level between the two charges' lowest states is at 5.39 eV from the valence band's edge.", "In the search for starts this pair at -2 lay above its separated parts at every Fermi level, so there it isn't bound, and would last only while they can't move.", "In r²SCAN the level lies outside the gap, so one of the two charges would give up its carrier to a band."]}, "run_times": ["HSE06 relaxation and search for lower electronic states in our DFT code, 4 runs (144 atoms): 41 to 54 s each on one H100.", "HSE06 in our DFT code: both charges' relaxations, the points of both curves, and the searches for lower electronic states, 2 runs (96 to 144 atoms): 178 to 339 s each on one H100.", "HSE06 relaxation of the perfect supercell, and band edges in the primitive cell, in our DFT code, 2 runs (96 to 144 atoms): 12 to 19 s each on one H200.", "HSE06 electron–phonon couplings with the band edges in our DFT code (144 atoms): 226 s on one H100.", "DD-r²SCAN in our DFT code: both charges' relaxations, the points of both curves, and the searches for lower electronic states (144 atoms): 457 s on one H100.", "DD-r²SCAN relaxation of the perfect supercell, and band edges in the primitive cell, in our DFT code (144 atoms): 17 s on one H200.", "HISS in our DFT code: both charges' relaxations, the points of both curves, and the searches for lower electronic states (144 atoms): 423 s on one H100.", "HISS relaxation of the perfect supercell, and band edges in the primitive cell, in our DFT code (144 atoms): 49 s on one H200.", "r²SCAN in our DFT code: both charges' relaxations, the points of both curves, and the searches for lower electronic states (144 atoms): 1,800 s on 32 vCPUs (AMD EPYC 9755).", "r²SCAN relaxation of the perfect supercell, and band edges in the primitive cell, in our DFT code (144 atoms): 20 s on 32 vCPUs (AMD EPYC)."]}